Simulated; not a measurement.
{"formula": "GaAs", "space_group": "P6_3mc", "property": "band gap's change with temperature", "method": {"name": "the non-adiabatic theory of Allen, Heine and Cardona, with r²SCAN's electrons and harmonic phonons from displaced atoms in a supercell, and a learned potential's thermal expansion", "program": "VASP 6.6.1, with our DFT code for the Born charges, the electronic permittivity and the expansion's effect on the gap; UPET 0.3.1 for the learned potentials; phonopy 4.13.0 to test the phonons; and our own scripts for the force constants, the longest polar waves, Fröhlich's estimate and the expansion", "known_error": "In our tests on tetrahedral group IV, III–V and II–VI semiconductors, 12 slopes near 300 K were typically 12% off measurement, mostly too gentle, and 15 zero-point shifts 40% off (most against the values in Miglio et al., arXiv:2011.12765), mostly too large in size, but other crystals may err far more: in LiH the method missed nearly all of the gap's measured fall from 0 to 300 K."}, "notes": ["Each shift, and each change of the cell, is from the static crystal, whose atoms are at rest. A band edge's shift is positive upward in energy. The edges' wave vectors are the ground state's, and a real or warm crystal may order its valleys otherwise. Excitons, spin–orbit coupling and the phonons' anharmonicity are left out.", "The thermal expansion is by the quasi-harmonic approximation to first order, in the learned potential PET-OMAD, on a structure that the potential relaxed and DFT didn't. Its strains are put on the cell that is given, and DFT gives their effect on the gap.", "Such potentials' expansions are typically 10 to 20% off measurement, and sometimes far more, and they often err on which axis expands more.", "The phonons were calculated in one supercell, of 72 atoms and with one wave vector for its electrons, and interpolated to a mesh of 28×28×18, with a correction for longer polar waves.", "Fröhlich's binding, αħω, is what the field of the polar phonons alone would give a carrier at its band edge, and is only for comparison. Its mass is the square of the mean of √m over directions and over the edge's bands, a polar phonon's energy from the edge.", "The gap at 300 K is the ground state's gap plus the shift, so it has that gap's error."], "structure": {"cell": {"a": 3.994, "c": 6.587}, "sites": [["Ga", "2b", "1/3", "2/3", 0], ["As", "2b", "1/3", "2/3", 0.3739]], "relaxed_in": "r²SCAN", "starting_structure": "a calculated one from the Open Quantum Materials Database"}, "values": {"slope_at_300_K_meV_per_K": -0.34, "zero_point_shift_meV": -60, "shift_at_300_K_meV": -126, "change_from_0_to_300_K_meV": -66, "band_gap_at_300_K_in_r²SCAN_eV": 0.84, "by_vibrations_at_a_fixed_lattice": {"slope_at_300_K_meV_per_K": -0.23, "zero_point_shift_meV": -31, "shift_at_300_K_meV": -83}, "by_thermal_expansion": {"slope_at_300_K_meV_per_K": -0.11, "zero_point_shift_meV": -29, "shift_at_300_K_meV": -43}, "valence_edge_at_a_fixed_lattice": {"at": "Γ", "slope_at_300_K_meV_per_K": 0.12, "zero_point_shift_meV": 18, "shift_at_300_K_meV": 43}, "conduction_edge_at_a_fixed_lattice": {"at": "Γ", "slope_at_300_K_meV_per_K": -0.12, "zero_point_shift_meV": -13, "shift_at_300_K_meV": -40}, "frohlich_coupling": {"hole": 0.16, "electron": 0.058}, "frohlich_binding_meV": {"hole": 6, "electron": 2}, "frohlich_mass_m_e": {"hole": 0.39, "electron": 0.054}, "mean_electronic_permittivity": 11.1, "mean_static_permittivity": 12.9, "mean_polar_phonon_meV": 36, "mean_phonon_meV": 22, "rms_displacement_along_one_axis_pm": {"Ga": {"0 K": 4.3, "300 K": 9.2}, "As": {"0 K": 4.0, "300 K": 8.5}}, "volume_change_in_a_learned_potential_percent": {"0 K": 0.38, "300 K": 0.6}, "axes_change_at_300_K_in_a_learned_potential_percent": {"a": 0.24, "c": 0.12}}, "measured": ["Measured on GaAs (F-43m): band gap 1.4 eV (300 K).", "Measured on GaAs (phase not stated): band gap 1.43 eV (low-temperature grown).", "Measured on GaAs (F-43m): electronic permittivity 11.", "Measured on GaAs (F-43m): electronic permittivity 11.1 (300 K).", "Measured on GaAs (sphalerite, F-43m): static permittivity 13.18 (at 1 MHz).", "Measured on GaAs (zincblende, F-43m): static permittivity 13.1 (298 K).", "Measured on GaAs (cubic, F-43m): static permittivity 13.1."], "ground_state": {"method": "r²SCAN", "program": "our DFT code", "energy_above_hull_meV_per_atom": 11, "band_gap_eV": 0.97, "magnetic_order": "none"}, "notes_on_the_results": {"notes": ["A second learned potential, PET-MAD, gives its own expansion, likewise of a structure that it relaxed, which moves the gap by −30 meV at 0 K and −56 meV at 300 K, with a slope of −0.150 meV/K.", "Halving that mesh moves the shifts at 0 and 300 K by 3 and 3 meV, and the slope by 0.00 meV/K.", "In VASP's runs for the vibrations, the gap between the wave vectors of the ground state's edges is 0.94 eV before any shift.", "The remaining notes are on the crystal's structure and ground state.", "The crystal lies 11 meV per atom above another structure of this formula, a measured one (COD 9008845) in space group F-43m.", "At its size, the gap in r²SCAN is typically 20 to 40% too narrow, by our tests, and can be under half the real one."]}, "run_times": {"this_property": ["Our DFT code, r²SCAN single point, 8 runs (4 atoms): from 6 s (320 k-points) to 9 s (600 k-points) on 4 vCPUs (AMD EPYC), summing to 63 s.", "Our DFT code, r²SCAN DFPT permittivity and Born charges with their ground state (4 atoms, 320 k-points, 1,152-point k-mesh for the density and further k-points of its own for the field's response): 5 s on one H100 GPU.", "The learned potential PET-OMAD, relaxation, and quasi-harmonic phonons in supercells (4-atom unit cell): 43 s on 4 vCPUs (AMD EPYC).", "Our DFT code, r²SCAN single point with band energies, 7 runs (4 atoms, 320 k-points, bands at 48 k-points): 7 to 8 s each on 4 vCPUs (AMD EPYC), summing to 54 s.", "The learned potential PET-MAD, relaxation, and quasi-harmonic phonons in supercells (4-atom unit cell): 59 s on 4 vCPUs (AMD EPYC)."]}}